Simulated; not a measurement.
{"formula": "C16H22O10Pb2", "space_group": "P-1", "property": "spin–orbit splittings at the band edges", "method": {"name": "r²SCAN with spin–orbit coupling", "program": "dft", "known_error": "In our tests on 11 semiconductors with no atom heavier than tellurium, r²SCAN's split-off energies were typically 5% under the measured ones (in Carrier and Wei, arXiv:cond-mat/0403409), while its gaps are usually too narrow, and its spin splittings have had only one test against measurement (Sakano et al., arXiv:1205.3005)."}, "notes": ["The bands, and so the gap, were made self-consistent with spin–orbit coupling, with no atom moved.", "The crystal has an inversion, which with time reversal keeps every level twofold, so no band's spins are split.", "Coordinates of k are in the reciprocal axes of the conventional cell.", "The remaining notes are on the crystal's structure and ground state.", "The gap in r²SCAN+rVV10 is typically 20 to 30% too narrow, by our tests.", "With spin–orbit coupling a gap in r²SCAN+rVV10 is usually too narrow, so it needn't be nearer the real one than the gap without."], "values": {"r²SCAN_gap_without_the_coupling_eV": 3.72, "r²SCAN_gap_with_the_coupling_eV": 3.38, "valence_top_at": "near k = (−0.42, 0.17, 0.25)", "conduction_bottom_at": "zone-boundary point k = (0, 0.5, 0)", "valence_spin_splitting_meV": 0, "valence_spin_splitting_coefficient_α_eV_Å": 0, "conduction_spin_splitting_meV": 0, "conduction_spin_splitting_coefficient_α_eV_Å": 0}, "structure": {"cell": {"a": 7.42, "b": 7.448, "c": 10.014, "alpha": 93.65, "beta": 100.36, "gamma": 115.95}, "sites": [["Pb", "2i", 0.2078, 0.3639, 0.0552], ["H", "2i", 0.0616, 0.9761, 0.4152], ["H", "2i", 0.0385, 0.1666, 0.3295], ["H", "2i", 0.1273, 0.6185, 0.3261], ["H", "2i", 0.1315, 0.6677, 0.5024], ["H", "2i", 0.272, 0.1492, 0.3519], ["H", "2i", 0.2509, 0.471, 0.6415], ["H", "2i", 0.2815, 0.837, 0.7267], ["H", "2i", 0.3198, 0.845, 0.4273], ["H", "2i", 0.3254, 0.985, 0.8844], ["H", "2i", 0.3646, 0.2689, 0.7561], ["H", "2i", 0.467, 0.0431, 0.1633], ["C", "2i", 0.019, 0.9215, 0.1971], ["C", "2i", 0.1053, 0.0615, 0.3321], ["C", "2i", 0.2281, 0.6839, 0.4292], ["C", "2i", 0.3127, 0.6985, 0.903], ["C", "2i", 0.36, 0.4848, 0.5787], ["C", "2i", 0.3654, 0.5868, 0.4663], ["C", "2i", 0.3691, 0.8811, 0.8335], ["C", "2i", 0.492, 0.3984, 0.6122], ["O", "2i", 0.1216, 0.9471, 0.1073], ["O", "2i", 0.1274, 0.5936, 0.9101], ["O", "2i", 0.165, 0.222, 0.8247], ["O", "2i", 0.4492, 0.6488, 0.9563], ["O", "2i", 0.4904, 0.2986, 0.7219]], "relaxed_in": "r²SCAN+rVV10", "starting_structure": "a measured one from the Crystallography Open Database"}, "ground_state": {"method": "r²SCAN+rVV10", "program": "dft", "energy_above_hull_meV_per_atom": 100, "magnetic_order": "none"}, "notes_on_the_results": {"notes": ["Without the coupling, neither edge is a threefold level that lies clear of the other bands, so no split-off energy is given."]}, "run_times": {"this_property": ["r²SCAN single point, 2 runs (50 atoms): 4 s (18 k-points) and 15 s (90 k-points) on 16 vCPUs (AMD EPYC).", "r²SCAN single point with band energies, 3 runs (50 atoms, 18 k-points): from 9 s (bands at 53 k-points) to 12 s (bands at 30 k-points) on 16 vCPUs, summing to 33 s.", "r²SCAN+SOC single point with band energies (50 atoms, 18 k-points, with a search for the band edges over many further k-points): 22 s on 16 vCPUs (Intel Xeon).", "Together these used 20 vCPU-minutes."]}}